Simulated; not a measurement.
{"formula": "ScFe4B4", "space_group": "P4_2/n", "property": "magnetic ground state among collinear orders", "method": {"name": "r²SCAN", "program": "dft", "known_error": "On metals of V to Ni other than oxides and halides in our tests, it told rightly whether a magnet has a net moment or is an antiferromagnet in 82 of 96, made strong magnets' net moments 14% too large on average, and gave moments to 13 of 22 that have no magnetic order. Its competing phases and elements may have used any of our builds. Put on one zero, their energies agreed within 0.13 meV per atom in nine of ten, but about one magnetic run in fifty ended in another state."}, "notes": ["The moments are spins alone, and a site's is that within a sphere whose radius is about 0.4 of its atom's shortest bond.", "r²SCAN puts the magnetic metals Cr, Fe and Co too low in energy beside many of their compounds, so one that has been made can seem unstable, most of all where that element is among its competing phases.", "Plain r²SCAN's moments in the antiferromagnetic metals that we tested were about right where the measured ones are large, but 1 to 2 μB too high where those are about 2 μB or less. Plain r²SCAN also gives moments, small or large, to many metals that have no magnetic order."], "caution": "Some of these results are doubtful; see the notes after them.", "values": {"magnetic_order": "antiferromagnetic", "kind_of_order_is_decided_in_this_method": true, "net_moment_μB_per_formula_unit": 0.0, "site_moments_μB": {"Sc": [0.09, -0.09], "Fe": [1.61, -1.61]}, "list_of_orders": [{"order": "the ground state's order (spins opposed in all of the Fe–Fe pairs at 2.47 Å, none at 2.52 Å, half at 2.61 Å and all at 3.83 Å)", "energy_meV_per_magnetic_atom": -42}, {"order": "spins opposed in all of the Fe–Fe pairs at 2.47 Å, none at 2.52 Å, half at 2.61 Å and none at 3.83 Å", "energy_meV_per_magnetic_atom": -40}, {"order": "spins opposed in none of the Fe–Fe pairs at 2.47 Å, none at 2.52 Å, half at 2.61 Å and half at 3.83 Å", "energy_meV_per_magnetic_atom": -3.9}, {"order": "parallel spins (1.1 μB on Fe)", "energy_meV_per_magnetic_atom": 0}]}, "structure": {"origin_choice": 2, "cell": {"a": 6.82, "c": 3.89}, "sites": [["Sc", "2a", 0.25, 0.25, 0.25], ["Fe", "8g", 0.1174, 0.6262, 0.1309], ["B", "8g", 0.0603, 0.9226, 0.1367]], "relaxed_in": "r²SCAN", "starting_structure": "a calculated one from the Alexandria database"}, "ground_state": {"method": "r²SCAN", "program": "dft", "energy_above_hull_meV_per_atom": 131}, "notes_on_the_results": {"notes": ["By their coarse meshes of k-points, the list's energies can be several meV off.", "Spins are opposed in all of the Fe–Fe pairs at 2.47 Å and in none at 2.56 Å.", "This is the lowest state found from 36 collinear starts. The list's distances and energies, per Fe, are from rougher runs with fewer k-points, on the structure relaxed from parallel spins. With the two compared states relaxed and with the full k-points, this state lies 54 meV per Fe below parallel spins. The list leaves out further states, from +2.4 up."]}}